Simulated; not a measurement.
{"formula": "La6Ru2N", "space_group": "P2_1/c", "property": "relaxed structure and formation energy", "method": {"name": "r²SCAN", "program": "dft", "known_error": "On alloys and other crystals with few anions or none in our tests, it missed measured formation enthalpies by 0.05 eV per atom and volumes by 1.5% on average. Its competing phases and elements may have used any of our builds. Put on one zero, their energies agreed within 0.13 meV per atom in nine of ten, but about one magnetic run in fifty ended in another state."}, "notes": ["The hull is built from a list of measured and predicted phases of these elements, in the same method. Most of those were relaxed by a learned potential and then loosely by DFT, which in a few left the potential's cell as it was.", "In our tests the cohesive energies of 22 transition metals missed by 0.4 eV per atom on average, and a compound carries its elements' errors in proportion.", "The states at the Fermi level are averaged over about 0.1 eV.", "A label such as La1 counts that element's sites, in the structure's order.", "The formation energy is relative to double hcp La, hcp Ru and N₂ molecules.", "Our list of phases has no other structure of this formula, so none was compared."], "structure": {"cell": {"a": 6.841, "b": 7.256, "c": 12.008, "beta": 124.03}, "sites": [["La", "4e", 0.0992, 0.1893, 0.4335], ["La", "4e", 0.2551, 0.6644, 0.4402], ["La", "4e", 0.3595, 0.0717, 0.2433], ["Ru", "4e", 0.2294, 0.1039, 0.7578], ["N", "2a", 0, 0, 0]], "relaxed_in": "r²SCAN", "before_relaxation": {"source": "a calculated one from the Alexandria database", "space_group": "P2_1/c", "cell": {"a": 6.741, "b": 7.373, "c": 11.994, "beta": 123.99}, "sites": [["La", "4e", 0.0998, 0.1893, 0.4334], ["La", "4e", 0.2514, 0.6646, 0.4377], ["La", "4e", 0.3672, 0.0588, 0.2416], ["Ru", "4e", 0.219, 0.1059, 0.7545], ["N", "2a", 0, 0, 0]]}}, "values": {"formation_energy_eV_per_atom": -0.544, "energy_above_hull_meV_per_atom": 25, "cohesive_energy_eV_per_atom": 5.1, "band_gap_eV": 0.0, "states_at_fermi_level_per_eV_per_atom": 0.76, "unenhanced_sommerfeld_coefficient_mJ_per_K2_per_mol_of_atoms": 1.79, "density_g_per_cm3": 7.06, "volume_Å3_per_atom": 27.44, "magnetic_order": "none", "dimensions_of_bonding": 3, "is_polar": false, "nearest_neighbours_Å": {"La–N": 2.53, "La–Ru": 2.56}, "neighbours": {"La1": "1 N at 2.61 Å, 3 Ru (1 at 3.01, 1 at 3.10 and 1 at 3.53 Å) and 10 La at 3.55 to 4.03 Å", "La2": "1 N at 2.53 Å, 3 Ru (1 at 2.86, 1 at 3.26 and 1 at 3.39 Å) and 9 La at 3.55 to 3.94 Å", "La3": "2 Ru at 2.56 and 3.09 Å, 1 N at 2.61 Å and 10 La at 3.55 to 4.09 Å", "Ru": "8 La at 2.56 to 3.53 Å", "N": "6 La (2 at 2.53 and 4 at 2.61 Å) [NLa₆ octahedron, angles 86 to 94°]"}, "lowest_mixture_of_other_formulas": [{"formula": "La2Ru", "space_group": "Pnma", "share_of_atoms": 0.556, "formation_energy_eV_per_atom": -0.319, "structure_is_from": "OQMD"}, {"formula": "La4N3", "space_group": "R-3m", "share_of_atoms": 0.259, "formation_energy_eV_per_atom": -1.336, "structure_is_from": "OQMD"}, {"formula": "La4Ru", "space_group": "I4_1/amd", "share_of_atoms": 0.185, "formation_energy_eV_per_atom": -0.244, "structure_is_from": "Alexandria"}], "energy_above_that_mixture_meV_per_atom": 25}, "notes_on_the_results": {"notes": ["DFT reaches this structure both by itself and after a learned potential has taken the relaxation's first steps. No distortion of lower symmetry was looked for, except any that an order of spins or orbitals brings, so the crystal may be unstable against one.", "No lower state came from starting with parallel or opposed spins."]}, "run_times": {"relaxation_and_ground_state": ["The learned potential PET-MAD, first guess at the structure, which DFT may not use (18 atoms): 23 s on 4 vCPUs (AMD EPYC).", "r²SCAN single point, 2 runs (18 atoms, 24 k-points, spin-polarised): 85 to 86 s each on 4 vCPUs (AMD EPYC).", "r²SCAN single point, 13 runs (18 atoms): from 6 s (72 k-points, light settings) to 94 s (72 k-points, spin-polarised, light settings) on 16 vCPUs (AMD EPYC), summing to 6.7 min.", "r²SCAN relaxation, 2 runs (18 atoms): 19 s (36 k-points, 7 steps) and 81 s (90 k-points, 12 steps) on 16 vCPUs (AMD EPYC).", "r²SCAN single point with band energies (18 atoms, 96 k-points, bands at 160 k-points): 39 s on 16 vCPUs (AMD EPYC).", "Together these used 2.6 vCPU-hours."]}}